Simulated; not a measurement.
{"material": "GaN with Zn on 37.5% of the cation sites and W on 12.5% of the cation sites, stress-free", "series": ["GaN with 3n Zn on cation sites and n W on cation sites, in a cell of 48 formula units, stress-free: the number n changes"], "method": "Plane-wave PAW DFT in our DFT code, with static nuclei, in a neutral periodic cell of 48 formula units, Ga24Zn18W6N48. Structures were searched with the learned potential PET-MAD, which also proposed the steps, and relaxed on r²SCAN+rVV10's forces at the k-point (¼, ¼, ¼). Values in r²SCAN, PBEsol and LDA are each relaxed again in that functional, on its own lattice, and HSE06's are single points on the r²SCAN+rVV10 structures. Energies, gaps and charges are taken on four k-points that include Γ, after a search for lower electronic states, which also tries spin in the main method, and in the others if the gap is narrow. A gap is between the last filled and the first empty level there, a defect's included. The smooth cutoff is centred at 570 eV, or 510 eV in HSE06. The cell's size and c/a are free, and it keeps its hexagonal shape. The cations are in one fixed quasi-random arrangement. Coordinations are Hoppe's effective ones, with their weighted bond lengths. The dopants' and vacancies' sites aren't searched again in the reversed state, so it can differ in energy. Uniform reversal is a climbing elastic band on which the columns of atoms along c are held in step. The atoms are otherwise free. A barrier is its top over the starting state. That top wasn't tested for a second unstable direction, so a lower way may lie beside it. The polarisation is half the charge that a reversal moves along c, by Berry phases. Those phases, and the images' and the reversed state's energies, are at (¼, ¼, ¼). The steepest slope is the field along c at which the band's own path would run downhill throughout. Nothing is relaxed in a field, so it only estimates the intrinsic coercive field. Real films switch by nuclei and moving walls, at lower fields. The free path holds no atoms, and its barrier depends on the cell's size. It was searched with PET-MAD, on which its way between the saddles rests. The other methods have only the saddle that is highest in the main one.", "known_errors": ["The checks against measurements give mean differences, for r²SCAN+rVV10 unless another method is named. Our marks were set beforehand. A value's is in brackets, and changes between compositions or stresses have to be within 50% of their size, with 80% going the right way.", "The polarisation, against the remanent one of AlScN, AlBN, AlYN, AlGdN, GaScN and ZnMgO films: 7% off on 15 values (mark 10%); the changes are 37% off; 6 of 6 go the right way. This met our marks.", "The steepest slope of a uniform reversal's energy against its polarisation, in stress-free cells, against alloy films' coercive fields: 4.0 times as large on 9 values (mark 50%). This missed our marks. In clamped AlScN it's 6 times. Films switch by nuclei and moving walls.", "That slope's relative changes, against those of coercive fields: the changes are 39% off; 12 of 14 go the right way. This met our marks.", "Barriers have no measured values. Other dopants weren't checked, nor the effects of vacancies.", "VASP's r²SCAN+rVV10 differs by 1% on 6 barriers (of 228 meV per formula unit on average).", "In undoped crystals, on 24 barriers (of 409 meV per formula unit on average), the differences from the RPA are 3% for r²SCAN+rVV10, 4% for r²SCAN, 8% for PBEsol, 4% for LDA and 2% for HSE06.", "The free path is searched twice, the second time harder, and the lower sound one is kept. ", "Our DFT code warns that the Berry phases' mesh is coarse, but 2×2×4 k-points changed 7 polarisations by 0.2% at most.", "Another quasi-random arrangement of the dopants changed 12 uniform barriers by 4% on average, and 19 meV per formula unit at most."], "doubts": ["Some of these results are doubtful; see the notes after them."], "starting_state": {"r²SCAN+rVV10": {"a_A": 3.245, "c_A": 5.228, "c_over_a": 1.611, "mean_u": 0.3803, "least_and_most_buckling_of_a_column_A": [0.47, 0.73], "volume_per_cation_site_A3": 23.84, "by_element": {"Ga": {"coordination": 3.7, "bond_A": 1.935, "bader_charge_e": 1.66}, "Zn": {"coordination": 3.6, "bond_A": 2.005, "bader_charge_e": 1.12}, "W": {"coordination": 3.9, "bond_A": 1.877, "bader_charge_e": 2.44}, "N": {"coordination": 3.7, "bond_A": 1.951, "bader_charge_e": -1.55}}}, "gap_eV": {"r²SCAN+rVV10": 0.02, "HSE06": 0.34}}, "uniform_reversal": {"by the layered hexagonal structure": {"motion": "Each buckled layer flattens, and buckles the other way.", "barrier_meV_per_formula_unit": {"r²SCAN+rVV10": 214.3, "r²SCAN": 227.8, "PBEsol": 199.7, "LDA": 203.5, "HSE06": 216.2}, "no_polarisation": {"r²SCAN+rVV10": "The gap falls under 0.15 eV on this route.", "r²SCAN": "The gap falls under 0.15 eV on this route.", "PBEsol": "The gap falls under 0.15 eV on this route.", "LDA": "The gap falls under 0.15 eV on this route."}, "reversed_state's_energy_meV_per_formula_unit": {"r²SCAN+rVV10": 9.1, "r²SCAN": 12.0, "PBEsol": 8.5, "LDA": 8.9}, "r²SCAN+rVV10": {"images": {"energy_meV_per_formula_unit": [0.0, 11.0, 43.5, 94.7, 153.8, 198.3, 213.3, 196.4, 153.1, 99.8, 52.6, 20.4, 9.1], "largest_force_left_eV_per_A": 0.08}}, "top": {"r²SCAN+rVV10": {"a_A": 3.347, "c_A": 4.755, "c_over_a": 1.421, "mean_u": 0.4976, "least_and_most_buckling_of_a_column_A": [-0.01, 0.03], "volume_per_cation_site_A3": 23.07, "by_element": {"Ga": {"coordination": 3.7, "bond_A": 1.952, "bader_charge_e": 1.68}, "Zn": {"coordination": 3.5, "bond_A": 2.008, "bader_charge_e": 1.13}, "W": {"coordination": 4.0, "bond_A": 1.912, "bader_charge_e": 2.5}, "N": {"coordination": 3.6, "bond_A": 1.963, "bader_charge_e": -1.58}}, "moment_muB": 0.5}, "gap_eV": {"r²SCAN+rVV10": 0.0, "HSE06": 0.44}}}}, "lowest_free_path_found": {"search": "PET-MAD relaxed 10 paths, towards 1 reversed state. The one that was kept, by its r²SCAN+rVV10 top, began as the route by the layered hexagonal structure, taken as a moving front. It has 11 high summits in PET-MAD, of which r²SCAN+rVV10 refined 3.", "barrier_meV_per_formula_unit": {"r²SCAN+rVV10": 72.0, "r²SCAN": 68.2, "PBEsol": 68.1, "LDA": 76.9, "HSE06": 56.8}, "r²SCAN+rVV10": {"barrier_eV_per_cell": 3.46, "barrier_over_the_lowest_uniform_one": 0.34, "columns_at_the_top": {"under a fifth of the way": 13, "on their way": 3, "over four fifths of the way": 8}}, "top": {"r²SCAN+rVV10": {"a_A": 3.252, "c_A": 5.329, "c_over_a": 1.639, "mean_u": 0.4772, "least_and_most_buckling_of_a_column_A": [-0.72, 0.77], "volume_per_cation_site_A3": 24.4, "by_element": {"Ga": {"coordination": 3.7, "bond_A": 1.936, "bader_charge_e": 1.66}, "Zn": {"coordination": 3.5, "bond_A": 1.997, "bader_charge_e": 1.12}, "W": {"coordination": 3.9, "bond_A": 1.872, "bader_charge_e": 2.45}, "N": {"coordination": 3.6, "bond_A": 1.946, "bader_charge_e": -1.56}}}, "gap_eV": {"r²SCAN+rVV10": 0.2, "HSE06": 0.78}}}, "changes": {"from": "GaN, stress-free", "the barrier to uniform reversal by the layered hexagonal structure, in meV per formula unit": {"r²SCAN+rVV10": -275.9, "r²SCAN": -267.6, "PBEsol": -268.4, "LDA": -283.5, "HSE06": -273.5, "methods_agree_on_the_sign": "yes"}, "the barrier on the lowest free path found, in meV per formula unit": {"r²SCAN+rVV10": -54.2, "r²SCAN": -51.8, "PBEsol": -50.4, "LDA": -49.7, "HSE06": -59.6, "methods_agree_on_the_sign": "yes"}}, "r²SCAN+rVV10_structure_at_the_top_by_the_layered_hexagonal_structure": {"cell_A": [[10.042, 0.0, 0.0], [0.0, 11.596, 0.0], [0.0, 0.0, 9.51]], "fractional_positions": {"Ga": "0.0055 0.9989 0.9991; 0.1585 0.2467 0.9762; 0.0051 0.9999 0.4428; 0.1659 0.2400 0.4647; 0.9894 0.1608 0.7226; 0.1578 0.4113 0.7036; 0.9976 0.6748 0.1921; 0.9900 0.5065 0.4855; 0.9918 0.6673 0.7487; 0.3363 0.1656 0.2120; 0.4989 0.4187 0.2413; 0.5014 0.2426 0.4483; 0.5045 0.9148 0.2476; 0.5086 0.9154 0.6927; 0.8351 0.2512 0.9934; 0.6764 0.0023 0.4672; 0.8375 0.2537 0.4491; 0.6782 0.1623 0.7101; 0.8328 0.4091 0.7295; 0.6724 0.5053 0.9977; 0.8337 0.9081 0.2347; 0.6770 0.5053 0.4434; 0.8348 0.7408 0.4748; 0.6620 0.6741 0.7277", "Zn": "0.9944 0.1618 0.2205; 0.9917 0.5010 0.9540; 0.1703 0.7571 0.9916; 0.1759 0.9136 0.2221; 0.1588 0.7528 0.4432; 0.3376 0.9938 0.9954; 0.5091 0.2550 0.0010; 0.3347 0.0030 0.4495; 0.5012 0.7496 0.9728; 0.3346 0.6786 0.2503; 0.3305 0.5087 0.4760; 0.5060 0.7451 0.4655; 0.3290 0.6930 0.6828; 0.6715 0.1637 0.2357; 0.8362 0.4209 0.2125; 0.8268 0.7494 0.9673; 0.6598 0.6791 0.2133; 0.8264 0.9089 0.7039", "W": "0.1667 0.4175 0.2359; 0.1535 0.9165 0.7189; 0.3324 0.1668 0.7370; 0.5014 0.4103 0.7026; 0.3313 0.4963 0.9598; 0.6704 0.0029 0.9763", "N": "0.0007 0.9946 0.2182; 0.1704 0.2507 0.2189; 0.0003 0.1649 0.4875; 0.1618 0.4104 0.4503; 0.9956 0.9936 0.7228; 0.1651 0.2455 0.7197; 0.9986 0.1645 0.9525; 0.1650 0.4119 0.9858; 0.0140 0.5020 0.2237; 0.1630 0.7497 0.2119; 0.9998 0.6625 0.4697; 0.1673 0.9277 0.5022; 0.0016 0.4956 0.7148; 0.1488 0.7595 0.7226; 0.0001 0.6676 0.9677; 0.1684 0.9293 0.9375; 0.3415 0.0068 0.2206; 0.4937 0.2544 0.2304; 0.3361 0.1761 0.5003; 0.5028 0.4120 0.4871; 0.3337 0.0090 0.7229; 0.5052 0.2465 0.7198; 0.3321 0.1778 0.9462; 0.5028 0.4241 0.9517; 0.3311 0.4922 0.1982; 0.4940 0.7598 0.1979; 0.3304 0.6697 0.4727; 0.5117 0.9238 0.4703; 0.3280 0.4804 0.7394; 0.4959 0.7604 0.7375; 0.3271 0.6480 0.9602; 0.5131 0.9285 0.9638; 0.6690 0.9956 0.2022; 0.8353 0.2535 0.2211; 0.6695 0.1681 0.4775; 0.8315 0.4157 0.4849; 0.6644 0.0029 0.7371; 0.8331 0.2475 0.7188; 0.6706 0.1660 0.9620; 0.8247 0.4120 0.9545; 0.6576 0.5004 0.2209; 0.8340 0.7460 0.2380; 0.6677 0.6578 0.4983; 0.8375 0.9194 0.4589; 0.6556 0.4863 0.7183; 0.8334 0.7440 0.7014; 0.6668 0.6573 0.9405; 0.8336 0.9231 0.9762"}}, "notes_on_the_results": {"doubts": ["In r²SCAN+rVV10 the wurtzite phase has almost no gap, for which these k-points are few.", "In images of the route by the layered hexagonal structure, our DFT code warned of changed_order and no_initial_moments.", "In the top of the route by the layered hexagonal structure our DFT code warned of no_initial_moments.", "In r²SCAN+rVV10 the top of the route by the layered hexagonal structure has almost no gap, for which these k-points are few."]}, "run_times": ["one route's r²SCAN+rVV10 relaxations and elastic bands in our DFT code, with starts and steps from PET-MAD (96 atoms): 1,362 s on 8 vCPUs (AMD EPYC 9755).", "a search for paths with PET-MAD, and its r²SCAN+rVV10 saddles in our DFT code, 2 runs (96 atoms): 3,974 to 4,618 s each on 16 vCPUs (AMD EPYC 9755, Intel Xeon 6975P-C).", "r²SCAN+rVV10 single points in our DFT code, with a search for lower electronic states and Bader charges (96 atoms): 3,768 s on 8 vCPUs (AMD EPYC 9755).", "the phases, bands and saddle relaxed again in r²SCAN, in our DFT code, with steps from PET-MAD (96 atoms): 1,791 s on 8 vCPUs (AMD EPYC 9755).", "r²SCAN single points in our DFT code, with a search for lower electronic states (96 atoms): 2,801 s on 8 vCPUs (AMD EPYC 9755).", "the phases, bands and saddle relaxed again in PBEsol, in our DFT code, with steps from PET-MAD (96 atoms): 1,650 s on 8 vCPUs (AMD EPYC 9755).", "PBEsol single points in our DFT code, with a search for lower electronic states (96 atoms): 1,680 s on 8 vCPUs (AMD EPYC 9755).", "the phases, bands and saddle relaxed again in LDA, in our DFT code, with steps from PET-MAD (96 atoms): 1,409 s on 8 vCPUs (AMD EPYC 9755).", "LDA single points in our DFT code, with a search for lower electronic states (96 atoms): 2,248 s on 8 vCPUs (AMD EPYC 9755).", "HSE06 single points in our DFT code, with a search for lower electronic states (96 atoms): 157 s on one H100.", "r²SCAN+rVV10 single points in our DFT code, with a search for lower electronic states and Berry phases (96 atoms): 4,236 s on 8 vCPUs (AMD EPYC 9755).", "r²SCAN single points in our DFT code, with a search for lower electronic states and Berry phases (96 atoms): 4,074 s on 8 vCPUs (AMD EPYC 9755).", "PBEsol single points in our DFT code, with a search for lower electronic states and Berry phases (96 atoms): 2,314 s on 8 vCPUs (AMD EPYC 9755).", "LDA single points in our DFT code, with a search for lower electronic states and Berry phases (96 atoms): 2,989 s on 8 vCPUs (AMD EPYC 9755)."]}